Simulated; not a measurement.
{"series": "Capture at the levels of B_C–B_C in diamond", "what_changes": "the charge", "about": "These values are gathered from the members' own records, and the series may have further members that aren't given here. A pair of members is compared in the methods that have both. The methods disagree on it if two put it in opposite orders, each by more than any stated margin, and it's otherwise too close to tell if one is within that margin. Signs are counted likewise. A percentage is null where the mean size is within the margin. Agreement between methods doesn't show that they're right.", "quantities": [{"quantity": "the level above the valence band, in eV", "methods_and_checks": ["DFT, in supercells of 120 to 224 sites, with the screened hybrid HSE06, r²SCAN with 1/ε∞ of exact exchange (DD-r²SCAN), the middle-range hybrid HISS and plain r²SCAN. Each has its own band edges and its own curves, along the line between the two charges' minima. A small v is a vacancy. HSE06's levels passed their lab check, missing 55 measured ones, mostly in Si, Ge and GaN, by 0.13 eV on average (10% of the gap), while HISS's and r²SCAN's failed it. HSE06's differences within a host missed by 0.14 eV, nearly their own mean size, its only three in oxides were about 0.4 eV too shallow, and no gate oxide or silicon nitride was checked."], "members": [{"member": "(0/-1)", "HSE06": 1.36, "DD-r²SCAN": 1.4, "HISS": 1.64, "r²SCAN": 0.88}, {"member": "(-1/-2)", "note": "Its own record has further notes.", "HSE06": 2.74, "DD-r²SCAN": 2.9, "HISS": 3.14, "r²SCAN": 2.27}], "agreement": {"margin": 0.03, "all methods": {"on_each_member's_sign": {"agree": 2, "disagree": 0}, "on_each_pair's_order": {"agree": 1, "disagree": 0}}, "DD-r²SCAN against HSE06": {"on_each_member's_sign": {"agree": 2, "disagree": 0}, "on_each_pair's_order": {"agree": 1, "disagree": 0}, "mean_difference": 0.1, "mean_absolute_difference_as_percent_of_the_mean_size": 4.9, "mean_absolute_difference_in_changes_between_members_as_percent_of_their_mean_size": 8.7}, "HISS against HSE06": {"on_each_member's_sign": {"agree": 2, "disagree": 0}, "on_each_pair's_order": {"agree": 1, "disagree": 0}, "mean_difference": 0.34, "mean_absolute_difference_as_percent_of_the_mean_size": 16.6, "mean_absolute_difference_in_changes_between_members_as_percent_of_their_mean_size": 8.7}, "r²SCAN against HSE06": {"on_each_member's_sign": {"agree": 2, "disagree": 0}, "on_each_pair's_order": {"agree": 1, "disagree": 0}, "mean_difference": -0.475, "mean_absolute_difference_as_percent_of_the_mean_size": 23.2, "mean_absolute_difference_in_changes_between_members_as_percent_of_their_mean_size": 0.7}}}, {"quantity": "the mean of the two charges' relaxation energies, in eV", "methods_and_checks": ["DFT, in supercells of 120 to 224 sites, with the screened hybrid HSE06, r²SCAN with 1/ε∞ of exact exchange (DD-r²SCAN), the middle-range hybrid HISS and plain r²SCAN. Each has its own band edges and its own curves, along the line between the two charges' minima. A small v is a vacancy. These missed their lab check: 20 in HSE06, mostly in GaN, were too large by 0.17 eV on average (53% of their mean), as an offset and not a factor, though changes within a host were good to 28%."], "members": [{"member": "(0/-1)", "HSE06": 0.61, "DD-r²SCAN": 0.6, "HISS": 0.79, "r²SCAN": 0.42}, {"member": "(-1/-2)", "note": "Its own record has further notes.", "HSE06": 0.43, "DD-r²SCAN": 0.45, "HISS": 0.49, "r²SCAN": 0.4}], "agreement": {"margin": 0.03, "all methods": {"on_each_member's_sign": {"agree": 2, "disagree": 0}, "on_each_pair's_order": {"agree": 0, "disagree": 0, "too_close_to_tell": 1}}, "DD-r²SCAN against HSE06": {"on_each_member's_sign": {"agree": 2, "disagree": 0}, "on_each_pair's_order": {"agree": 1, "disagree": 0}, "mean_difference": 0.005, "mean_absolute_difference_as_percent_of_the_mean_size": 2.9, "mean_absolute_difference_in_changes_between_members_as_percent_of_their_mean_size": 16.7}, "HISS against HSE06": {"on_each_member's_sign": {"agree": 2, "disagree": 0}, "on_each_pair's_order": {"agree": 1, "disagree": 0}, "mean_difference": 0.12, "mean_absolute_difference_as_percent_of_the_mean_size": 23.1, "mean_absolute_difference_in_changes_between_members_as_percent_of_their_mean_size": 66.7}, "r²SCAN against HSE06": {"on_each_member's_sign": {"agree": 2, "disagree": 0}, "on_each_pair's_order": {"agree": 0, "disagree": 0, "too_close_to_tell": 1}, "mean_difference": -0.11, "mean_absolute_difference_as_percent_of_the_mean_size": 21.2, "mean_absolute_difference_in_changes_between_members_as_percent_of_their_mean_size": 88.9}}}]}